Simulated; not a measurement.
{"formula": "Na2Ag2USe4", "space_group": "C2/m", "property": "magnetic ground state among collinear orders", "method": {"name": "r²SCAN", "program": "dft", "known_error": "On compounds of Ce, Yb and the actinides in our tests, it told rightly whether a magnet has a net moment or is an antiferromagnet in 29 of 41, and gave moments to 30 of 43 that have no magnetic order. Its competing phases and elements may have used any of our builds. Put on one zero, their energies agreed within 0.13 meV per atom in nine of ten, but about one magnetic run in fifty ended in another state."}, "notes": ["The moments are spins alone, and a site's is that within a sphere whose radius is about 0.4 of its atom's shortest bond.", "A label such as Se1 counts that element's sites, in the structure's order.", "A partly filled 5f shell has several states in r²SCAN, and a calculation can end in one that is up to 0.1 eV per atom above the lowest, with another gap and another ranking of the magnetic orders.", "The moments on uranium are the spins alone, without the orbital moment, which opposes the spin and is usually as large or larger. The real moments on uranium, and their order, may be quite different, or they may vanish.", "r²SCAN puts the filled 5f levels of uranium too high and the empty ones too low, so the real gap may be much wider than r²SCAN's."], "caution": "Some of these results are doubtful; see the notes after them.", "structure": {"cell": {"a": 13.865, "b": 4.242, "c": 9.748, "beta": 128.4}, "sites": [["Na", "4i", 0.3714, 0, 0.2502], ["Ag", "4i", 0.3063, 0, 0.6235], ["U", "2a", 0, 0, 0], ["Se", "4i", 0.0571, 0, 0.3384], ["Se", "4i", 0.3279, 0, 0.9103]], "relaxed_in": "r²SCAN", "starting_structure": "a calculated one, made by putting other elements into a structure from the Materials Project or the Crystallography Open Database and relaxing it with the learned potential PET-OMat"}, "values": {"magnetic_order": "ferromagnetic", "kind_of_order_is_decided_in_this_method": false, "net_moment_μB_per_formula_unit": 2.0, "magnetisation_T": 0.1, "site_moments_μB": {"U": 2.06, "Se1": -0.05, "Se2": -0.04}, "list_of_orders": [{"order": "spins opposed in all of the U–U pairs at 4.24 Å, half at 7.25 Å and half at 7.98 Å", "energy_meV_per_magnetic_atom": -35}, {"order": "spins opposed in none of the U–U pairs at 4.24 Å, all at 7.25 Å and all at 7.98 Å", "energy_meV_per_magnetic_atom": -19.3}, {"order": "spins opposed in none of the U–U pairs at 4.24 Å, none at 7.25 Å and all at 7.98 Å", "energy_meV_per_magnetic_atom": -6.1}, {"order": "parallel spins", "energy_meV_per_magnetic_atom": 0}]}, "ground_state": {"method": "r²SCAN", "program": "dft", "energy_above_hull_meV_per_atom": 20}, "notes_on_the_results": {"notes": ["By their coarse meshes of k-points, the list's energies can be several meV off.", "The magnetic order is undecided, since the states that were compared may fill their orbitals differently. The values are for the one that ends lowest.", "This is the lowest state found from six collinear starts. The list's distances and energies, per U, are from rougher runs with fewer k-points, on the structure relaxed from parallel spins. With the two compared states relaxed and with the full k-points, the best other state lies 9.5 meV per U higher. The gap depends on the magnetic order: on the k-points of the final runs in r²SCAN, an order with opposed spins at +9.5 meV per U has a gap about 0.3 eV wider than the given order's. The list leaves out further states, from +0.7 up. In the list, the state at −6.1 is a metal.", "The rougher runs and the final ones disagree by far more than their k-points explain, so they probably reached different fillings of the orbitals. So the differences from parallel spins in the list aren't couplings of the spins, and the order is in doubt.", "Its bands and formation energy have no values with spin–orbit coupling, since the further runs for that didn't find the crystal's gap again, even without the coupling.", "The sizes of their spin moments in μB with the coupling, and in brackets without it, are: U 1.94 (2.05), net 1.93 (2.00) per formula unit."]}}